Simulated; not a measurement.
{"formula": "Rb2Ge2S5", "space_group": "C2/c", "property": "refractive index and optical absorption", "method": {"name": "r²SCAN+rVV10 by independent particles, moved to HSE06's gap, without excitons, local fields, phonons or spin–orbit coupling", "program": "dft", "known_error": "In our tests on 54 crystals with direct gaps over 1.2 eV, it missed the refractive index measured below the gap by 3% on average, while Abbe numbers were about a quarter too high, and absorption near the edge was often only half the measured."}, "notes": ["The onsets share the error of HSE06's gap. In our tests on 150 semiconductors to which it gave 1 to 4 eV, HSE06 missed the measured gap by 0.3 eV on average, and was up to about 1 eV too narrow in ionic ones.", "The remaining notes are on the crystal's structure and ground state.", "The gap in r²SCAN+rVV10 is typically 20 to 30% too narrow, by our tests."], "structure": {"cell": {"a": 15.315, "b": 15.375, "c": 9.082, "beta": 106.94}, "sites": [["Rb", "8f", 0.1345, 0.0716, 0.1314], ["Rb", "8f", 0.1555, 0.3646, 0.3801], ["Ge", "8f", 0.0673, 0.2035, 0.6177], ["Ge", "8f", 0.1074, 0.3733, 0.9065], ["S", "4e", 0, 0.542, 0.25], ["S", "4e", 0, 0.8847, 0.25], ["S", "8f", 0.0422, 0.2847, 0.0414], ["S", "8f", 0.1201, 0.1261, 0.4703], ["S", "8f", 0.1753, 0.2876, 0.7691], ["S", "8f", 0.2092, 0.4483, 0.0632]], "relaxed_in": "r²SCAN+rVV10", "starting_structure": "a calculated one from the Materials Project"}, "values": {"refractive_index_at_long_wavelengths": 2.06, "electronic_permittivity": 4.24, "refractive_index_at_589_nm": 2.14, "refractive_index_at_589_nm_by_polarisation": {"at 28° from c": 2.13, "along b": 2.14, "at 45° from a": 2.15}, "birefringence_at_long_wavelengths": 0.021, "birefringence_at_589_nm": 0.026, "abbe_number": 17, "onset_of_direct_absorption_at_1_per_μm_eV": 3.74, "onset_above_band_gap_eV": 0.16, "onset_of_direct_absorption_at_10_per_μm_eV": 3.98, "direct_absorption_at_589_nm_per_μm": 0, "efficiency_of_an_ideal_solar_cell_0.5_μm_thick_by_direct_absorption_percent": 0.4}, "ground_state": {"method": "r²SCAN+rVV10", "program": "dft", "energy_above_hull_meV_per_atom": 0, "magnetic_order": "none"}, "notes_on_the_results": {"notes": ["Every transition is moved up by 0.70 eV, which makes the least direct gap 3.59 eV, as in HSE06. That is also its band gap, to within 0.02 eV.", "The transition across r²SCAN+rVV10's least direct gap, at Γ, is forbidden or nearly so: its Kane energy 2|p|²/m is under 0.01 eV. The first transition at that point whose mean Kane energy is 1 eV or more lies 0.31 eV higher.", "Some polarisation reaches 1 per μm at 3.71 eV, and at 3.82 eV all of them do, a spread of 0.11 eV. The first polarisation lies along b and the last at 3° from c, 90° apart.", "Up to 11 eV, the mean ε₂, smoothed by 0.1 eV, has peaks of 2.8 at 4.2 eV, 6.2 at 6.1 eV, 7.1 at 7.4 eV and 8.9 at 8.4 eV."]}, "run_times": {"this_property": ["HSE06 single point with band energies (36 atoms, 9 k-points, bands at 6 k-points): 66 s on 32 vCPUs (AMD EPYC).", "r²SCAN+rVV10 single point with independent-particle optics (36 atoms, 24 k-points, 12-point k-mesh for the optics, 332 bands, k·p interpolation between the k-points): 76 s on 16 vCPUs (AMD EPYC).", "r²SCAN+rVV10 single point with independent-particle optics (36 atoms, 24 k-points, 1 k-point for the optics, 76 empty bands): 41 s on 16 vCPUs (AMD EPYC).", "Together these used 66 vCPU-minutes."]}}